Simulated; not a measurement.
{"conductor": "RuAl (CsCl type)", "boundary": "Σ9 (221)[1-10] symmetric tilt boundary", "disorientation_deg": 38.9, "guest": "S in place of Ru", "series": ["The resistance that guests add to the Σ9 (221)[1-10] symmetric tilt boundary of RuAl (CsCl type)", "The resistance that S adds to conductors' grain boundaries"], "method": "Landauer transmission at zero bias between two semi-infinite perfect crystals, from plane-wave PAW DFT in our DFT code, in r²SCAN, PBEsol and LAK (the meta-GGA of Lebeda, Aschebrock and Kümmel), all on one structure. The junction's potential comes from a slab of 97 atoms, with about 15 Å or more of each crystal, k-points that span 38 Å or more, a Gaussian smearing of 0.1 eV and no search for lower electronic states. Each crystal's potential comes from a bulk run of its own. The plane waves fade out smoothly around 450 eV in r²SCAN, 360 eV in PBEsol and 570 eV in LAK. The conductance per area, G, is averaged over the electrons' energies at 300 K, with the atoms at rest, and is summed over 652 inequivalent k-points in r²SCAN, which the program refined. With G₁ and G₂ the perfect crystals' ballistic conductances, the specific resistance is 1/G − (1/G₁ + 1/G₂)/2, a formula that takes the arriving electrons' directions to be randomised. 1 fΩ m² is 10⁻¹⁵ Ω m². Those sizes and methods are of the cell with 3.75 guests per nm². The clean boundary has the same cutoffs, in its own repeat.", "structure_found_by": "The clean boundary is flat, ordered and at 0 K. 1,009 trials on interatomic potentials, ranked by the learned potential PET-MAD, proposed its forms, at the crystal's own composition. r²SCAN relaxed the best in a periodic bicrystal, whose boundaries are about 12 Å apart, and this is the lowest that ended soundly, or the simplest that ties with it. It was then set between two perfect crystals at r²SCAN's lattice, which were held at the offset of that bicrystal's grains, and r²SCAN relaxed the 19 Å between them again, in a slab with about 7 Å or more of each. At 1.25 guests per nm², a learned potential proposed the guest's sites, r²SCAN relaxed 7 of them, and the lowest sound one was taken. Each denser cell starts from that site in a smaller repeat, with no new search, so it needn't be the lowest form at its coverage, and whether it would form wasn't calculated. Every cell was relaxed as a bicrystal with guests at one of its two boundaries, whose grains could part and slide, and then between perfect crystals as the clean one was. The guests are an ordered array, and not a random one. The dilute guest had no moment over 0.1 μB, so no cell has spin.", "tests": "On 15 ordered grain boundaries in 11 conductors, 25 Å of each crystal in the slab changed the resistance by at most 0.5%. Relaxing a region about 10 Å thicker around each of those boundaries changed its resistance by at most 2%. As a second code, SIESTA with TBtrans repeated 200 of our smaller ordered boundaries in PBEsol, on the same structures and by the same formula. Of those, 95 had a guest, and 183 were drawn at random. It gave no result on 2 more. Our DFT code's whole resistance differed from SIESTA's by a median 1.3%, and by at most 20%. In seven null tests, in which the guest was the host's own atom in a shaken supercell, the resistance came within 1.5% of the clean boundary's, and our margin for a real change is twice that. Without the refined run, what the guests add in the main method moved by a median 0.2% of the clean boundary's resistance, and by at most 3%, in 51 cells of 19 cases. A null test at copper's coherent twin was then 3.6% off, so without that run the margin is 7% at a boundary that reflects under a tenth.", "lab_check": "We found no usable measurement of what a known amount of an impurity adds to a boundary's resistance. On elemental metals' clean boundaries this method missed its lab check, as in earlier studies, since real polycrystals resisted up to several times as much.", "the_dilute_site": {"about": "In r²SCAN, PBEsol and RPBE, on r²SCAN's structures, scaled to each method's lattice, at a fixed length and at 0 K. A negative energy favours the boundary over the guest's lowest such site in the bulk. In 20 tests, twice the area moved such an energy by about 0.04 eV on average (3 to 6% of the mean size), and by 0.2 eV at most. The lab check above isn't of these energies.", "sort": "in place of Ru", "distance_from_the_boundary's_plane_A": 0.95}, "by_coverage": [{"guests_per_nm2": 1.25, "guests'_spacing_along_their_rows_and_between_those_A": [8.9, 8.9], "doubts": ["Some of these results are doubtful; see the notes after them."], "results": {"r²SCAN": {"specific_resistance_fOhm_m2": 1.1, "conductance_per_fOhm_m2": 0.5471, "perfect_crystal's_ballistic_conductance_per_fOhm_m2": 1.38, "percent_of_channels_reflected": 60.3, "program's_estimate_of_the_k_sum's_error_in_the_conductance_percent": 0.7}, "PBEsol": {"specific_resistance_fOhm_m2": 1.05, "conductance_per_fOhm_m2": 0.5618, "perfect_crystal's_ballistic_conductance_per_fOhm_m2": 1.38, "percent_of_channels_reflected": 59.2, "program's_estimate_of_the_k_sum's_error_in_the_conductance_percent": 0.8}, "LAK": {"specific_resistance_fOhm_m2": 1.16, "conductance_per_fOhm_m2": 0.53, "perfect_crystal's_ballistic_conductance_per_fOhm_m2": 1.38, "percent_of_channels_reflected": 61.5, "program's_estimate_of_the_k_sum's_error_in_the_conductance_percent": 0.8}}, "clean_boundary's_specific_resistance_fOhm_m2": {"r²SCAN": 0.85, "PBEsol": 0.819, "LAK": 0.901}, "added_resistance_fOhm_m2": {"r²SCAN": 0.252, "PBEsol": 0.235, "LAK": 0.259}, "added_as_percent_of_the_clean": {"r²SCAN": 30, "PBEsol": 29, "LAK": 29}, "agreement": "All 3 methods with a value have it raise the resistance, by 29% to 30%.", "in_r²SCAN": {"guest's_neighbours_within_1.25_times_its_shortest_bonds_A": {"Ru": [2.3, 2.34, 2.37], "Al": [2.38, 2.43, 2.86]}, "widening_over_the_clean_boundary_A": 0.07, "grains'_slide_from_the_start_A": 0.09, "largest_change_in_a_distance_under_3.5_A_from_the_start_A": 0.04, "guest's_Bader_charge_e": -1.13}, "notes_on_the_results": {"doubts": ["In r²SCAN and PBEsol and LAK this cell or the clean one lacks the second, refined self-consistent run, so their difference is less sure."]}}, {"guests_per_nm2": 3.75, "guests'_spacing_along_their_rows_and_between_those_A": [4.2, 6.3], "doubts": ["Some of these results are doubtful; see the notes after them."], "results": {"r²SCAN": {"specific_resistance_fOhm_m2": 1.73, "conductance_per_fOhm_m2": 0.4074, "perfect_crystal's_ballistic_conductance_per_fOhm_m2": 1.38, "percent_of_channels_reflected": 70.4, "program's_estimate_of_the_k_sum's_error_in_the_conductance_percent": 0.7}, "PBEsol": {"specific_resistance_fOhm_m2": 1.63, "conductance_per_fOhm_m2": 0.4255, "perfect_crystal's_ballistic_conductance_per_fOhm_m2": 1.38, "percent_of_channels_reflected": 69.2, "program's_estimate_of_the_k_sum's_error_in_the_conductance_percent": 0.7}, "LAK": {"specific_resistance_fOhm_m2": 1.87, "conductance_per_fOhm_m2": 0.3851, "perfect_crystal's_ballistic_conductance_per_fOhm_m2": 1.38, "percent_of_channels_reflected": 72.0, "program's_estimate_of_the_k_sum's_error_in_the_conductance_percent": 0.8}}, "clean_boundary's_specific_resistance_fOhm_m2": {"r²SCAN": 0.85, "PBEsol": 0.819, "LAK": 0.901}, "added_resistance_fOhm_m2": {"r²SCAN": 0.878, "PBEsol": 0.806, "LAK": 0.97}, "added_as_percent_of_the_clean": {"r²SCAN": 103, "PBEsol": 98, "LAK": 108}, "agreement": "All 3 methods with a value have it raise the resistance, by 98% to 108%.", "in_r²SCAN": {"guest's_neighbours_within_1.25_times_its_shortest_bonds_A": {"Ru": [2.36, 2.36, 2.53, 2.54], "Al": [2.39, 2.39]}, "widening_over_the_clean_boundary_A": 0.19, "grains'_slide_from_the_start_A": 0.79, "largest_change_in_a_distance_under_3.5_A_from_the_start_A": 0.71, "guest's_Bader_charge_e": -1.13}, "notes_on_the_results": {"doubts": ["From its start at the searched site the grains slid by 0.8 Å, and neighbours' distances changed by up to 0.7 Å. So the boundary has changed its form, and the added resistance includes that.", "In r²SCAN and PBEsol and LAK this cell or the clean one lacks the second, refined self-consistent run, so their difference is less sure."]}}], "the_boundary": {"about": "In r²SCAN, for the clean boundary in the periodic bicrystal. A bond joins unlike atoms within 3.23 Å. An atom is disturbed if its neighbours lie, as a root mean square, over a tenth of the shortest bond from their places in either grain.", "lattice_constants_A": [2.983, 2.983, 2.983], "energy_J_m2": 1.582, "excess_volume_A3_per_A2": 0.28, "repeat's_area_A2": 26.7, "the_boundary's_plane_is": "a mirror", "disturbed_atoms_per_nm2": 41.2, "net_bonds_missing_per_nm2": 7.5, "shortest_distances_A": {"bicrystal": {"Al–Al": 2.75, "Al–Ru": 2.34, "Ru–Ru": 2.53}, "bulk": {"Al–Al": 2.98, "Al–Ru": 2.58, "Ru–Ru": 2.98}}}, "structure_at_3.75_guests_per_nm2": {"guest's_place_among_the_atoms_between_counted_from_0": 16, "repeat_in_the_plane_A": [[4.2186, 0.0, 0.0], [2.1093, 6.328, 0.0]], "lower_crystal": {"fills_the_heights_below_A": 2.877, "vectors_A": [[4.2186, 0.0, 0.0], [-2.1093, 6.328, 0.0], [0.0, -2.8124, 0.9943]], "atoms_A": [["Ru", 2.089, 0.037, 6.108], ["Al", 2.089, -0.666, 8.594]]}, "atoms_between_A": [["Ru", 4.2, 2.15, 3.121], ["Al", 2.089, 0.746, 3.628], ["Ru", 2.09, 5.666, 4.114], ["Al", 4.197, 4.257, 4.626], ["Ru", 2.086, 2.858, 5.115], ["Al", 4.196, 1.46, 5.607], ["Ru", 2.084, 0.04, 6.102], ["Al", 2.084, 4.954, 6.607], ["Ru", 4.184, 3.581, 7.123], ["Al", 2.087, 2.125, 7.589], ["Ru", 4.201, 0.716, 8.073], ["Al", 4.202, 5.693, 8.609], ["Ru", 2.055, 4.208, 9.203], ["Al", 4.159, 2.766, 9.464], ["Ru", 2.184, 1.501, 10.222], ["Al", 0.095, 0.047, 10.4], ["S", 1.216, 3.58, 11.316], ["Al", 2.341, 0.049, 12.23], ["Ru", 4.472, 1.506, 12.406], ["Al", 2.497, 2.772, 13.169], ["Ru", 4.6, 4.212, 13.428], ["Al", 2.454, 5.694, 14.019], ["Ru", 2.455, 0.719, 14.556], ["Al", 4.57, 2.128, 15.04], ["Ru", 2.473, 3.584, 15.512], ["Al", 4.574, 4.956, 16.025], ["Ru", 0.355, 0.042, 16.527], ["Al", 2.462, 1.464, 17.024], ["Ru", 4.572, 2.86, 17.514], ["Al", 2.46, 4.261, 18.007], ["Ru", 4.567, 5.672, 18.515], ["Al", 0.351, 0.751, 19.002], ["Ru", 2.459, 2.154, 19.508], ["Al", 4.571, 3.56, 19.996], ["Ru", 2.462, 4.966, 20.497], ["Al", 2.463, 0.042, 20.997], ["Ru", 4.573, 1.452, 21.493]], "upper_crystal": {"fills_the_heights_above_A": 21.742, "vectors_A": [[-4.2186, 0.0, 0.0], [2.1093, -6.328, 0.0], [0.0, 2.8124, 0.9943]], "atoms_A": [["Ru", 2.464, -0.659, 18.51], ["Al", 2.464, 0.044, 20.996]]}}, "run_times": ["r²SCAN relaxation between two leads, in our DFT code (65 atoms): 10 s on one H200.", "r²SCAN relaxation of a bicrystal and its third vector, in our DFT code, 2 runs (144 atoms): 50 to 183 s each on 32 vCPUs (AMD EPYC 9755).", "r²SCAN relaxation between two leads, in our DFT code, 2 runs (65 to 195 atoms): 88 to 504 s each on 32 vCPUs (AMD EPYC 9755, Intel Xeon).", "r²SCAN transmission in our DFT code (291 atoms): 374 s on one H100.", "PBEsol transmission in our DFT code (291 atoms): 327 s on one H100.", "LAK transmission in our DFT code (291 atoms): 398 s on one H100.", "r²SCAN transmission in our DFT code, 2 runs (97 atoms): 387 to 512 s each on 32 vCPUs (AMD EPYC, Intel Xeon).", "PBEsol transmission in our DFT code, 2 runs (97 atoms): 504 to 854 s each on 32 vCPUs (AMD EPYC 9755).", "LAK transmission in our DFT code, 2 runs (97 atoms): 640 to 1,064 s each on 32 vCPUs (AMD EPYC, AMD EPYC 9755).", "r²SCAN relaxation of a bicrystal and its third vector, in our DFT code, 2 runs (48 atoms): 22 to 99 s each on 16 vCPUs (Intel Xeon 6975P-C)."]}